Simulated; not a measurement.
{"formula": "BaAuSF", "space_group": "Cmme", "property": "point defect", "of": {"defect": "K on Ba's site"}, "method": {"name": "r²SCAN supercell at one k-point, searched from several starting structures in PBEsol, relaxed in VASP, given its energies by single points in our DFT code, corrected for its size, and set against HSE06's band edges", "program": "VASP 6.6.1 for the supercells' structures, with our DFT code for their energies, our DFT code for the band edges and the permittivity, and pydefect 0.10.1 for the correction", "known_error": "Twenty-four acceptors' levels were 0.26 eV from measured ones on average, and mostly too deep; formation energies were 0.5 eV off for Schottky and Frenkel pairs, nearly all in halides, and a like calculation of neutral oxygen vacancies was 0.8 eV off. All those tests but the oxygen vacancies' had VASP's energies for the supercells, and not our DFT code's. The cells weren't relaxed again in our DFT code, which would usually change the energies only slightly."}, "notes": ["Charges from +1 to −1 were calculated, in a supercell of 48 atoms whose images lie 9.9 Å apart. There, at one mean-value k-point, away from Γ, VASP relaxed eight defect structures with PBEsol, and then, with r²SCAN, the best at each charge that the defect held. A relaxation stops, often at its first step in the second functional, once it is predicted to gain under 4 meV more in the first or 8 meV in the second, and that gain is counted. One that runs out of steps may have up to 50 meV left. The size correction (after Kumagai and Oba) uses a static permittivity of 10.0 to 11.9 by axis.", "Only the nearest neighbours are listed, so longer bonds may be left out.", "The remaining notes are on the crystal's structure and ground state.", "In our tests on compounds of Rh, Ir, Pd, Pt or Au with oxygen or a halogen, the gap in r²SCAN was typically 30 to 50% narrower than HSE06's, which may itself be too wide.", "With spin–orbit coupling a gap in r²SCAN is usually too narrow, so it needn't be nearer the real one than the gap without."], "values": {"host_band_gap_eV": 2.36, "stable_charges": [0, -1], "transition_levels": [{"charges": "0/-1", "above_valence_band_eV": 0.05, "below_conduction_band_eV": 2.31, "kind": "shallow acceptor"}], "formation_energy_with_fermi_level_at_valence_band_top_eV": {"0": 0.52, "-1": 0.57}, "formation_energy_with_fermi_level_in_mid_gap_eV": -0.61, "growth_for_these_energies": {"favours_the_defect": "most", "chemical_potentials_from_elements_at_0_K_eV": {"K": -2.42, "Ba": -5.13}, "in_equilibrium_with": ["solid BaF₂ from the Materials Project", "solid KAu₃S₂ from our own calculations", "solid KAuS₂ (structure by analogy)"]}}, "structure": {"cell": {"a": 6.247, "b": 6.217, "c": 9.185}, "sites": [["Ba", "4g", 0, 0.25, 0.3389], ["Au", "4e", 0.25, 0.25, 0], ["S", "4g", 0, 0.25, 0.8078], ["F", "4b", 0.25, 0, 0.5]], "relaxed_in": "r²SCAN", "starting_structure": "a guess, made by putting other elements into another crystal's structure, and relaxing or resizing it with learned potentials"}, "ground_state": {"method": "r²SCAN", "program": "our DFT code", "energy_above_hull_meV_per_atom": 0, "magnetic_order": "none"}, "notes_on_the_results": {"notes": ["Aligned by the mean electrostatic potential, HSE06's valence-band top lies 0.37 eV below r²SCAN's, and its conduction-band bottom 0.08 eV above r²SCAN's, whose gap is 1.91 eV with the supercell's settings. These values leave out spin–orbit coupling, which narrows the ground state's gap by 0.19 eV. Unless it is said below, a deep level stays put while those edges move, so its depth changes by that edge's shift.", "The formation energies and levels are from single points in our DFT code with r²SCAN, at the same k-point, on the structures that VASP relaxed: the perfect cell's and the defect's at a charge of −1. The elements' energies are our DFT code's too, as the chemical potentials are. The structures, the spins, the orbitals that decide which states count and the band masses are VASP's. So are r²SCAN's own gap and band edges above.", "The level (0/−1) is shallow: no deeper state of its hole was found by a search that began in PBEsol, and a hydrogen-like model with a calculated band mass of 0.43 free-electron masses binds it by roughly 0.05 eV.", "At a charge of −1, it has 4 F at 2.72 Å and 4 S at 3.43 to 3.47 Å, where Ba had 4 F at 2.65 Å and 4 S at 3.39 Å.", "F₂ is taken as no richer than at 1000 K and 1 bar, and all else is at 0 K. With the Fermi level less than 1.79 eV below the conduction-band bottom its energy is below zero, so it would form until it had pushed the Fermi level back."]}, "run_times": {"this_property": ["Our DFT code, HSE06 single point with band energies (8 atoms, 75 k-points, bands at 2 k-points): 29 s on 16 vCPUs (AMD EPYC).", "Our DFT code, r²SCAN single point with band energies (8 atoms, 128 k-points, bands at 4 k-points): 15 s on 4 vCPUs (Intel Xeon).", "Our DFT code, r²SCAN DFPT Γ-point phonons, permittivity and Born charges with their ground state (8 atoms, 72 k-points, further k-points of its own for the field's response): 55 s on 16 vCPUs (AMD EPYC).", "pydefect, finite-size charge corrections, 8 runs: 2 s each on 4 vCPUs (Intel Xeon), summing to 16 s.", "Our DFT code, r²SCAN single point, 2 runs (48 atoms, 1 k-point): 19 s and 28 s (charged cell) on 4 vCPUs (Intel Xeon).", "Its runs, timed or not, include those on the perfect crystal, and any on an element, but not those behind its hull of competing phases."]}}